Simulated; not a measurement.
{"formula": "CdZn2Se3", "space_group": "Cc", "property": "electronic permittivity and Born charges", "method": {"name": "HSE06 perturbation theory, with the ions held, on the structure from r²SCAN+rVV10", "program": "dft", "known_error": "In our tests of HSE06 on 19 crystals without moments, the electronic permittivity was typically 2% from the measured one, and at worst 35% too low."}, "notes": ["Those differ slightly, which adds to the error of any difference between the runs, and can by itself fail a check.", "The indices and the reflectance, at normal incidence, hold well below the gap and above the vibrations, and the polarisability is by Clausius and Mossotti's relation. A single permittivity is a mean over directions, and the single index and the reflectance follow from the mean electronic permittivity. The principal indices are listed lowest first, and the birefringence is their spread.", "Tensors have x along a and y in the plane of a and b, and a Born tensor is that of the atom at its site's listed position, with a row for each direction of the field. An element's sites are numbered in the structure's order.", "The structure's stability wasn't tested in HSE06.", "The remaining notes are on the crystal's structure and ground state.", "The gap in r²SCAN+rVV10 is typically 20 to 30% too narrow, by our tests."], "caution": "Some of these results are doubtful; see the notes after them.", "values": {"electronic_permittivity": 6.08, "refractive_index": 2.47, "principal_refractive_indices": [2.457, 2.469, 2.47], "birefringence": 0.013, "reflectance_below_the_gap": 0.179, "electronic_polarisability_Å3_per_formula_unit": 21.8, "electronic_permittivity_tensor": [[6.08, 0, 0.03], [0, 6.1, 0], [0.03, 0, 6.05]], "born_charges_e": [{"site": "Cd", "mean": 2.18, "tensor": [[2.18, 0, 0.04], [-0.01, 2.21, -0.02], [0.03, 0.04, 2.14]]}, {"site": "Zn1", "mean": 2.07, "tensor": [[2.09, 0.04, -0.08], [-0.03, 2.04, -0.01], [-0.07, 0.02, 2.07]]}, {"site": "Zn2", "mean": 2.08, "tensor": [[2.05, 0.04, 0.06], [-0.04, 2.09, -0.03], [0.07, 0.05, 2.09]]}, {"site": "Se1", "mean": -2.11, "tensor": [[-2.02, 0.01, 0.05], [0.01, -2.15, -0.01], [0.07, 0.01, -2.14]]}, {"site": "Se2", "mean": -2.1, "tensor": [[-2.12, 0.1, -0.06], [0.09, -2.05, -0.05], [-0.05, 0, -2.14]]}, {"site": "Se3", "mean": -2.12, "tensor": [[-2.18, 0.08, -0.02], [0.08, -2.15, -0.05], [-0.05, -0.02, -2.02]]}]}, "structure": {"cell": {"a": 7.084, "b": 12.316, "c": 7.061, "beta": 109.12}, "sites": [["Cd", "4a", 0, 0.0866, 0], ["Zn", "4a", 0.0004, 0.4169, 0.0027], ["Zn", "4a", 0.0014, 0.2546, 0.5036], ["Se", "4a", 0.1069, 0.4185, 0.37], ["Se", "4a", 0.1348, 0.2615, 0.8719], ["Se", "4a", 0.1373, 0.0938, 0.3931]], "relaxed_in": "r²SCAN+rVV10", "starting_structure": "a calculated one from the Alexandria database"}, "ground_state": {"method": "r²SCAN+rVV10", "program": "dft", "energy_above_hull_meV_per_atom": 7, "magnetic_order": "none"}, "notes_on_the_results": {"notes": ["The field's k-mesh was a little too coarse. So HSE06's response is corrected by two thirds of the change that r²SCAN shows from that mesh to a converged one, since HSE06's electronic permittivity changed by about that share in our tests. Uncorrected, the mean electronic permittivity is 5.90."]}, "run_times": {"this_property": ["HSE06 single point (12 atoms, 3×3×3 k-mesh): 33 s on 16 vCPUs (AMD EPYC).", "HSE06 DFPT permittivity and Born charges with their ground state (12 atoms, 3×3×3 k-mesh): 12 min on 32 vCPUs (AMD EPYC).", "r²SCAN DFPT permittivity and Born charges with their ground state (12 atoms, 3×3×3 k-mesh): 2.1 min on 16 vCPUs (AMD EPYC).", "r²SCAN DFPT permittivity and Born charges with their ground state (12 atoms, 60 k-points, 5×5×5 k-mesh for the density and further k-points of its own for the field's response): 4.4 min on 4 vCPUs (AMD EPYC 9R05).", "Together these used 7.6 vCPU-hours."]}}